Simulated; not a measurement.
{"formula": "C17H15N3O4S", "space_group": "P-1", "property": "point defect", "of": {"defect": "Cl on O's site", "site": ["O", "2i", 0.4779, 0.5575, 0.7422]}, "method": {"name": "DD-RSH-CAM supercell at one k-point, with the atoms held where r²SCAN+rVV10 left them after a search in PBEsol, and corrected for its size", "program": "VASP 6.6.1, with our DFT code for the band gap and the permittivities, and pydefect 0.10.1 for the correction", "known_error": "Seventeen donors' levels were 0.19 eV from measured ones on average, but the six deeper than 0.1 eV were 0.4 off and the worst 1.7."}, "notes": ["Charges from +1 to −1 were calculated, in a supercell of 160 atoms whose images lie 9.9 Å apart. There, at one mean-value k-point, away from Γ, VASP relaxed twelve defect structures with PBEsol, and then, with r²SCAN+rVV10, the best at each charge that the defect held. A relaxation stops, often at its first step in the second functional, once it is predicted to gain under 4 meV more in the first or 8 meV in the second, and that gain is counted. One that runs out of steps may have up to 50 meV left. The size correction (after Kumagai and Oba) uses a static permittivity of 2.9 to 4.4 by axis. Of three sites it is on the one that is lowest at a charge of +1, by 0.09 and 1.21 eV in PBEsol. Its other charges were started only there, and on another site its levels may differ. Of the four sites that O has, only three were calculated.", "Only the nearest neighbours are listed, so longer bonds may be left out.", "In our tests on nine oxides of Zn, Cd or main-group metals, DD-RSH-CAM's gap was always wider than the measured one, by 0.7 eV on average. So this gap may be too wide, and levels may lie nearer one edge or both than is given.", "The remaining notes are on the crystal's structure and ground state.", "In a crystal of molecules, the gap in r²SCAN+rVV10 was typically 35 to 45% narrower than by G₀W₀ in our tests."], "caution": "Some of these results are doubtful; see the notes after them.", "structure": {"cell": {"a": 7.159, "b": 9.186, "c": 12.96, "alpha": 67.66, "beta": 85.75, "gamma": 73.79}, "sites": [["C", "2i", 0.0143, 0.2734, 0.2995], ["C", "2i", 0.0929, 0.1124, 0.3527], ["C", "2i", 0.0783, 0.6198, 0.643], ["C", "2i", 0.185, 0, 0.2951], ["C", "2i", 0.2084, 0.3857, 0.6145], ["C", "2i", 0.2077, 0.7996, 0.9095], ["C", "2i", 0.2216, 0.5253, 0.5205], ["C", "2i", 0.2678, 0.3507, 0.9862], ["C", "2i", 0.2791, 0.2278, 0.6157], ["C", "2i", 0.2791, 0.288, 0.9029], ["C", "2i", 0.3124, 0.5082, 0.4256], ["C", "2i", 0.3692, 0.2118, 0.521], ["C", "2i", 0.3862, 0.3494, 0.4293], ["C", "2i", 0.3794, 0.8345, 0.058], ["C", "2i", 0.3865, 0.7719, 0.9745], ["C", "2i", 0.4346, 0.3198, 0.0474], ["C", "2i", 0.4548, 0.1936, 0.8809], ["H", "2i", 0.0911, 0.0599, 0.4432], ["H", "2i", 0.0224, 0.3278, 0.2099], ["H", "2i", 0.1035, 0.9101, 0.3084], ["H", "2i", 0.0794, 0.872, 0.9357], ["H", "2i", 0.1303, 0.4222, 1.0033], ["H", "2i", 0.1931, 0.0658, 0.2056], ["H", "2i", 0.2243, 0.8611, 0.8202], ["H", "2i", 0.185, 0.682, 0.9205], ["H", "2i", 0.2649, 0.121, 0.686], ["H", "2i", 0.3314, 0.9297, 0.3307], ["H", "2i", 0.2413, 0.9056, 0.0756], ["H", "2i", 0.3274, 0.6122, 0.3528], ["H", "2i", 0.4274, 0.0916, 0.5186], ["H", "2i", 0.427, 0.3693, 0.1118], ["H", "2i", 0.4622, 0.1426, 0.8173], ["O", "2i", 0.0534, 0.183, 0.8153], ["O", "2i", 0.0922, 0.57, 0.1395], ["O", "2i", 0.4582, 0.8161, 0.6654], ["O", "2i", 0.4779, 0.5575, 0.7422], ["N", "2i", 0.1145, 0.4475, 0.6928], ["N", "2i", 0.1403, 0.6659, 0.541], ["N", "2i", 0.49, 0.3236, 0.3341], ["S", "2i", 0.0689, 0.3296, 0.8248]], "relaxed_in": "r²SCAN+rVV10", "starting_structure": "a measured one from the Crystallography Open Database"}, "values": {"host_band_gap_eV": 4.35, "stable_charges": [1, 0, -1], "transition_levels": [{"charges": "+1/0", "above_valence_band_eV": 0.7, "below_conduction_band_eV": 3.65}, {"charges": "0/-1", "above_valence_band_eV": 3.74, "below_conduction_band_eV": 0.61}]}, "ground_state": {"method": "r²SCAN+rVV10", "program": "our DFT code", "energy_above_hull_meV_per_atom": 319, "magnetic_order": "none"}, "notes_on_the_results": {"notes": ["VASP then ran DD-RSH-CAM on three of the defect's structures and on the perfect cell, with the atoms held. Those are the states that were stable in r²SCAN or might become so, and the hybrid hasn't tested any other charge. The valence-band top is the perfect cell's highest level, moved by r²SCAN's step from its k-point to the true top, and the gap of 4.4 eV is DD-RSH-CAM's by our DFT code. DD-RSH-CAM's share of exact exchange falls from 100% at short range to 32% at long range, which is the inverse of the crystal's electronic permittivity, and is half way between at 0.4 Å.", "As the Fermi level rises through the gap, the defect's charge goes from +1 to 0, then −1. (+1/0) lies 0.70 eV above the valence-band top and 3.65 eV below the conduction-band bottom. (0/−1) lies 3.74 eV above the valence-band top and 0.61 eV below the conduction-band bottom.", "Counting from the valence-band top, the study from r²SCAN+rVV10's energies, in HSE06's gap of 2.9 eV, has (+1/0) at 0.51 eV; (0/−1) at 2.56 eV. That puts (+1/0) 2.42 eV and (0/−1) 0.37 eV below HSE06's conduction-band bottom.", "At a charge of +1, it has 1 N at 1.75 Å, where O had 1 N at 1.23 Å, and lies 0.4 Å off the site. At a charge of 0, with one unpaired electron and 61% of the atoms' spin on one O and one N, it has 1 N at 1.78 Å, where O had 1 N at 1.23 Å. At a charge of −1, it has 1 N at 2.30 Å and 2 H at 2.55 Å, where O had 1 N at 1.23 Å and 2 H at 2.43 Å, and lies 0.4 Å off the site, and one N atom has moved 0.9 Å away from the defect's site.", "At a charge of −1, DD-RSH-CAM leaves a force of 2.3 eV/Å, net of any in the perfect cell, on an atom, so that state might gain up to some tenths of an eV by relaxing.", "The remaining notes are on the crystal's structure and ground state.", "Its volume ends 9% smaller than in the measured structure from which it began. The calculation leaves out thermal and zero-point expansion."]}, "run_times": {"this_property": ["Our DFT code, r²SCAN DFPT permittivity and Born charges with their ground state (80 atoms, 24 k-points, further k-points of its own for the field's response): 56 s on 16 vCPUs (Intel Xeon).", "Our DFT code, RPA@r²SCAN dielectric matrix at one q-point with its ground state (80 atoms, 2 k-points, 3,156 empty bands, 100 eV screening cutoff): 11 min on 16 vCPUs (Intel Xeon).", "Our DFT code, DD-RSH-CAM single point (80 atoms, 12 k-points): 4.3 min on 32 vCPUs (Intel Xeon).", "Our DFT code, DD-RSH-CAM's screened stand-in single point with band energies (80 atoms, 12 k-points, bands at 2 k-points): 5.9 min on 32 vCPUs (Intel Xeon).", "Our DFT code, r²SCAN single point, 2 runs (80 atoms): 23 s (18 k-points) and 38 s (64 k-points) on 16 vCPUs (Intel Xeon).", "Our DFT code, r²SCAN single point with band energies, 4 runs (80 atoms): from 25 s (24 k-points, bands at 4 k-points) to 46 s (18 k-points, bands at 15 k-points) on 16 vCPUs (Intel Xeon), summing to 2.5 min.", "Our DFT code, HSE06 single point with band energies (80 atoms, 12 k-points, bands at 2 k-points): 5.9 min on 32 vCPUs (Intel Xeon).", "Our DFT code, r²SCAN DFPT Γ-point phonons, permittivity and Born charges with their ground state (80 atoms, 24 k-points, further k-points of its own for the field's response): 11 min on 16 vCPUs (Intel Xeon).", "pydefect, finite-size charge corrections, 13 runs: 2 to 4 s each on 4 vCPUs, summing to 36 s.", "Its runs, timed or not, include those on the perfect crystal, and the semilocal search for the defect's structures."]}}